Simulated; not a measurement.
{"formula": "Y6GeSe4", "space_group": "Cmcm", "property": "band gap", "method": {"name": "HSE06, without phonons or spin–orbit coupling", "program": "dft", "known_error": "In our tests HSE06 left no gap in two magnets that are measured to have one of about 1 eV or more."}, "notes": ["The calculation keeps the crystal's symmetry, so it could miss a gap that needs orbitals or charges to order, or atoms to pair."], "caution": "Some of these results are doubtful; see the notes after them.", "values": {"band_gap_eV": 0.0}, "structure": {"cell": {"a": 4.039, "b": 13.152, "c": 20.411}, "sites": [["Y", "4a", 0, 0, 0], ["Y", "4c", 0, 0.1708, 0.25], ["Y", "8f", 0, 0.2681, 0.5984], ["Y", "8f", 0, 0.4418, 0.1683], ["Ge", "4c", 0, 0.828, 0.25], ["Se", "8f", 0, 0.0841, 0.1253], ["Se", "8f", 0, 0.3574, 0.0371]], "relaxed_in": "r²SCAN+rVV10", "starting_structure": "a guess, made by putting other elements into a known structure and scaling its cell"}, "ground_state": {"method": "r²SCAN+rVV10", "program": "dft", "energy_above_hull_meV_per_atom": 56, "band_gap_eV": 0.0, "magnetic_order": "ferromagnetic", "kind_of_order_is_decided_in_this_method": false}, "notes_on_the_results": {"notes": ["Neither spin has a gap at the Fermi level in HSE06.", "HSE06's run for the gap ends with other moments than the ground state's: the net moment per formula unit goes from 1.23 to 0.90 μB.", "The remaining notes are on the crystal's structure and ground state.", "The magnetic order is undecided, since a rougher run with opposed spins, which are slight within the atomic spheres, ended near or below parallel spins and wasn't followed up. DFT often gives a metal weak moments that the real one lacks, so this one's may not be real."]}, "run_times": {"this_property": ["HSE06 single point with band energies (22 atoms, 40 k-points, bands at 11 k-points, spin-polarised): 3.8 min on 32 vCPUs (Intel Xeon)."]}}